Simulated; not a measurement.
{"formula": "LaCuAs", "space_group": "P6_3/mmc", "property": "optical response and colour of a metal", "method": {"name": "r²SCAN", "program": "dft", "known_error": "In our tests on 21 metals, its reflectance near 633 nm missed the measured one by 4 percentage points in the median, but by 19 to 28 in copper, TiN and AuAl₂, and in an earlier test by 38 in VN."}, "notes": ["The spectrum is that of independent particles, without local fields or spin–orbit coupling. The free electrons' damping isn't calculated, but taken as 0.1 eV. The transitions between bands are smeared by 0.1 eV, and their lifetimes, which would smooth peaks and dips, are left out.", "A reflectance is a flat surface's at normal incidence, and the colour is that of its mirror reflection in daylight. They and ε are means over polarisations. The film is free-standing and has that mean ε, and the sunlight is AM1.5G. The sphere is far smaller than the wavelength, and a value for a range is a mean over photon energy. The dip is the lowest clear local minimum from 390 to 750 nm, and its place is only rough.", "r²SCAN puts the filled d bands of Cu too high, so any transitions from them begin too low, in a true metal by some tenths of an eV. r²SCAN misplaces the f levels of La, so the transitions from or to them are unreliable.", "The lowest plasmon is taken as the first energy at which ε₁ rises through zero with an ε₂ under 2, or under 5 if that zero is sharp. The strongest peak of energy loss can lie far higher. Over 8 eV ε₁ often grazes zero, so the plasmon can be many eV wide, and another zero could have counted. Its energy hasn't been tested against measurement."], "values": {"unscreened_plasma_energy_of_free_electrons_eV": 3.17, "least_unscreened_plasma_energy_over_polarisations_eV": 2.47, "polarisation_of_plasmon_and_onset": "across c", "lowest_plasmon_eV": 13.86, "interband_onset_eV": null, "reflectance_percent": {"450 nm": 36, "550 nm": 45, "633 nm": 47, "650 nm": 48}, "permittivity_at_633_nm": {"ε1": 5.7, "ε2": 18}, "dip_in_reflectance": {"wavelength_nm": 420, "reflectance_percent": 34}, "interband_ε2": {"0.5 eV": 8.3, "0.75 eV": 4.4, "1 eV": 2.3, "1.25 eV": 5.0, "1.5 eV": 12, "2 eV": 16, "3 eV": 9.2, "5 eV": 8.9}, "colour_CIELAB": {"L*": 73, "a*": -2, "b*": 9, "C*": 9}, "sunlight_absorbed_by_an_opaque_piece_percent": 57, "daylight_through_a_10_nm_film_percent": 30, "width_of_hyperbolic_range_eV": 0.03, "absorption_of_a_small_sphere_in_water_um2_per_um3": {"400 to 700 nm": 15, "700 to 1350 nm": 3.4}, "mean_interband_ε2_from_800_to_2500_nm": 5.6}, "structure": {"cell": {"a": 4.15, "c": 8.643}, "sites": [["La", "2a", 0, 0, 0], ["Cu", "2c", "1/3", "2/3", 0.25], ["As", "2d", "1/3", "2/3", 0.75]], "relaxed_in": "r²SCAN", "starting_structure": "a calculated one from the Alexandria database"}, "ground_state": {"method": "r²SCAN", "program": "dft", "energy_above_hull_meV_per_atom": 162, "magnetic_order": "none"}, "notes_on_the_results": {"notes": ["The free electrons' plasma energy is 3.17 eV (3.5 across c and 2.5 along c). The plasmon is given for light polarised across c, where the crystal conducts best. That polarisation's ε₁ first rises through zero at 0.91 eV, but with an ε₂ of 5.2 that is too damped to count as a plasmon. The lowest zero that is sharp, or has little loss, is the plasmon at 13.86 eV.", "Up to 8 eV, the mean ε₂ of the transitions between bands has local peaks of 20 at 1.8 eV, 12 at 3.5 eV and 7.5 at 7.2 eV. For light polarised across c, the ε₂ of the transitions between bands is already over 1 at 0.3 eV, the lowest energy that is looked at, so no onset is given. A clear window, in which it stays under 1 just above the plasmon, is looked for only where the plasmon lies under 5 eV.", "At 633 nm, depending on the polarisation, it reflects 50% across c and 40% along c, a contrast of 10 points.", "Between 0.5 and 5 eV, a small sphere of it in water absorbs with its most prominent peak at 0.86 eV, where its cross-section for each volume is 10 μm² per μm³ and ε is −2.3 + 6.0i for the polarisation that absorbs most. By 5 eV that cross-section has risen further, to 50. The sphere's plasmon needs ε₁ near −3.5 and a small ε₂.", "From 5.39 eV to 5.78 eV, ε₁ is negative for one polarisation and positive for another, and that is the widest of several such stretches. But to count as hyperbolic it has to be larger in size than ε₂ in both, and no such range is 0.05 eV wide. Within that stretch it comes nearest at 5.56 eV, where ε is 0.98 + 8.9i across c and −0.96 + 9.2i along c."]}, "run_times": {"this_property": ["r²SCAN single point with independent-particle optics (6 atoms, 605 k-points, 108 bands, k·p interpolation between the k-points): 59 s on 4 vCPUs (Intel Xeon)."]}}